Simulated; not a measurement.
{"formula": "NbV3Te8", "space_group": "Cm", "property": "relaxed structure and formation energy", "method": {"name": "r²SCAN+rVV10", "program": "dft", "known_error": "On layered crystals in our tests, it missed measured formation enthalpies by 0.08 eV per atom and volumes by 1.9% on average. Its competing phases and elements may have used any of our builds. Put on one zero, their energies agreed within 0.13 meV per atom in nine of ten, but about one magnetic run in fifty ended in another state."}, "notes": ["A learned potential took the relaxation's first steps, and DFT finished it. No distortion of lower symmetry was looked for, except any that an order of spins or orbitals brings, so the crystal may be unstable against one.", "The values with spin–orbit coupling rest on a further run, with no atom moved and the spins started along c. All the others leave it out.", "The hull is built from a list of measured and predicted phases of these elements, in the same method. Most of those were relaxed by a learned potential and then loosely by DFT, which in a few left the potential's cell as it was.", "In our tests the cohesive energies of 22 transition metals missed by 0.4 eV per atom on average, and a compound carries its elements' errors in proportion.", "The states at the Fermi level are averaged over about 0.1 eV.", "A label such as V1 counts that element's sites, in the structure's order.", "The formation energy is relative to bcc Nb, bcc V and trigonal Te.", "Our list of phases has no other structure of this formula, so none was compared.", "r²SCAN+rVV10 can give a metal moments that are too large, or that the real one lacks, and can choose the wrong order."], "caution": "Some of these results are doubtful; see the notes after them.", "structure": {"cell": {"a": 12.617, "b": 7.323, "c": 8.202, "beta": 121.15}, "sites": [["Nb", "2a", 0, 0, 0], ["V", "2a", 0.4854, 0, 0.0042], ["V", "4b", 0.2576, 0.2249, 0.0049], ["Te", "2a", 0.2436, 0, 0.738], ["Te", "2a", 0.2543, 0, 0.263], ["Te", "2a", 0.7412, 0, 0.2231], ["Te", "2a", 0.7443, 0, 0.7633], ["Te", "4b", 0.0011, 0.2543, 0.26], ["Te", "4b", 0.003, 0.2572, 0.7597]], "relaxed_in": "r²SCAN+rVV10", "before_relaxation": {"source": "a calculated one from the Alexandria database", "space_group": "R-3m", "cell": {"a": 7.262, "c": 22.15}, "sites": [["Nb", "3a", 0, 0, 0], ["V", "9e", 0.5, 0, 0], ["Te", "6c", 0, 0, 0.2555], ["Te", "18h", 0.1623, 0.8377, 0.5862]]}}, "values": {"formation_energy_eV_per_atom": -0.466, "energy_above_hull_meV_per_atom": 80, "cohesive_energy_eV_per_atom": 3.93, "band_gap_eV": 0.0, "states_at_fermi_level_per_eV_per_atom": 0.32, "unenhanced_sommerfeld_coefficient_mJ_per_K2_per_mol_of_atoms": 0.75, "density_g_per_cm3": 6.49, "volume_Å3_per_atom": 27.02, "magnetic_order": "antiferromagnetic", "kind_of_order_is_decided_in_this_method": false, "net_moment_μB_per_formula_unit": 0.0, "formation_energy_with_spin_orbit_eV_per_atom": -0.464, "band_gap_with_spin_orbit_eV": 0.0, "states_at_fermi_level_with_spin_orbit_per_eV_per_atom": 0.33, "dimensions_of_bonding": 2, "is_polar": true, "nearest_neighbours_Å": {"V–Te": 2.67, "Nb–Te": 2.74}, "neighbours": {"Nb": "6 Te at 2.74 to 2.83 Å [NbTe₆ octahedron, angles 82 to 97°]", "V1 and V2": "6 Te at 2.67 to 2.78 Å and 2 V at 3.29 to 3.31 Å [VTe₆ octahedron, angles 79 to 104°]", "Te1": "3 V (2 at 2.67 and 1 at 2.68 Å)", "Te2, Te4, Te5 and Te6": "2 V at 2.68 to 2.78 Å and 1 Nb at 2.74 to 2.83 Å", "Te3": "3 V at 2.77 Å"}, "shortest_distances_of_other_pairs_Å": {"Nb–V": 3.63}, "lowest_mixture_of_other_formulas": [{"formula": "VTe2", "space_group": "Pa-3", "share_of_atoms": 0.75, "formation_energy_eV_per_atom": -0.547, "structure_is_by_analogy": true}, {"formula": "NbTe2", "space_group": "C2/m", "share_of_atoms": 0.25, "formation_energy_eV_per_atom": -0.547, "structure_is_from": "the Materials Project"}], "energy_above_that_mixture_meV_per_atom": 80}, "notes_on_the_results": {"notes": ["The crystal's structure is within 0.1 Å of space group R3m.", "The crystal's relaxation began in space group R-3m with 12 atoms in the primitive cell, and didn't keep that symmetry.", "Through its 6 Te, Nb shares edges with 6 V. Through its 6 Te, each V shares edges with 2 Nb and 4 V.", "The strongest bonds, judged by their lengths, form layers, and the shortest contact between those is Te–Te at 3.97 Å.", "The magnetic order is undecided, since the lowest states are too close to rank with confidence.", "Against the structure on which the magnetic orders were first compared, the lowest one's relaxation strains the crystal by up to 1.1% and shifts atoms by up to 0.21 Å."]}, "run_times": {"relaxation_and_ground_state": ["The learned potential PET-OMat, first guess at the structure, which DFT may not use (12 atoms): 10 s on 4 vCPUs (AMD EPYC).", "r²SCAN+rVV10 single point, 3 runs (12 atoms): from 12 s (100 k-points, light settings) to 21 s (100 k-points, spin-polarised, light settings) on 4 vCPUs (AMD EPYC), summing to 51 s.", "r²SCAN+rVV10 single point, 9 runs (spin-polarised, light settings): from 8 s (12 atoms, 128 k-points) to 50 s (24 atoms, 50 k-points) on 16 vCPUs (AMD EPYC), summing to 4.8 min.", "r²SCAN+rVV10 relaxation, 8 runs (spin-polarised): from 22 s (12 atoms, 128 k-points, 7 steps) to 3.7 min (24 atoms, 160 k-points, 5 steps) on 16 vCPUs (AMD EPYC), summing to 15 min.", "r²SCAN+rVV10 single point with band energies (24 atoms, 160 k-points, bands at 126 k-points, spin-polarised): 2.9 min on 16 vCPUs (AMD EPYC).", "r²SCAN+rVV10 single point with density of states (24 atoms, 36 k-points, 288-point k-mesh for the density of states, spin-polarised): 1.7 min on 16 vCPUs (AMD EPYC).", "r²SCAN+rVV10+SOC single point with density of states (24 atoms, 36 k-points, 288-point k-mesh for the density of states): 4.3 min on 16 vCPUs (AMD EPYC).", "Together these used 7.7 vCPU-hours."]}}